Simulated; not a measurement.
{"formula": "CoPt2Te6", "space_group": "P-31m", "property": "optical response and colour of a metal", "method": {"name": "r²SCAN+rVV10", "program": "dft", "known_error": "In our tests on 21 metals, its reflectance near 633 nm missed the measured one by 4 percentage points in the median, but by 19 to 28 in copper, TiN and AuAl₂, and in an earlier test by 38 in VN."}, "notes": ["The spectrum is that of independent particles, without local fields or spin–orbit coupling. The free electrons' damping isn't calculated, but taken as 0.1 eV. The transitions between bands are smeared by 0.1 eV, and their lifetimes, which would smooth peaks and dips, are left out.", "A reflectance is a flat surface's at normal incidence, and the colour is that of its mirror reflection in daylight. They and ε are means over polarisations. The film is free-standing and has that mean ε, and the sunlight is AM1.5G. The sphere is far smaller than the wavelength, and a value for a range is a mean over photon energy.", "Local fields would change ε most for light polarised perpendicular to its layers.", "The lowest plasmon is taken as the first energy at which ε₁ rises through zero with an ε₂ under 2, or under 5 if that zero is sharp. The strongest peak of energy loss can lie far higher. Over 8 eV ε₁ often grazes zero, so the plasmon can be many eV wide, and another zero could have counted. Its energy hasn't been tested against measurement."], "values": {"unscreened_plasma_energy_of_free_electrons_eV": 3.76, "least_unscreened_plasma_energy_over_polarisations_eV": 3.05, "polarisation_of_plasmon_and_onset": "across c", "lowest_plasmon_eV": 18.9, "interband_onset_eV": null, "reflectance_percent": {"450 nm": 58, "550 nm": 58, "633 nm": 57, "650 nm": 57}, "permittivity_at_633_nm": {"ε1": -0.45, "ε2": 24}, "interband_ε2": {"0.5 eV": 15, "0.75 eV": 34, "1 eV": 30, "1.25 eV": 31, "1.5 eV": 32, "2 eV": 24, "3 eV": 13, "5 eV": 6.6}, "plasmonic_quality_−ε1/ε2_at_633_nm": 0.02, "colour_CIELAB": {"L*": 80, "a*": 0, "b*": 0, "C*": 1}, "sunlight_absorbed_by_an_opaque_piece_percent": 42, "daylight_through_a_10_nm_film_percent": 19, "width_of_hyperbolic_range_eV": 0.0, "absorption_of_a_small_sphere_in_water_um2_per_um3": {"400 to 700 nm": 14, "700 to 1350 nm": 4.0}, "mean_interband_ε2_from_800_to_2500_nm": 30}, "structure": {"cell": {"a": 6.863, "c": 5.328}, "sites": [["Co", "1a", 0, 0, 0], ["Pt", "2c", "1/3", "2/3", 0], ["Te", "6k", 0.3194, 0, 0.2497]], "relaxed_in": "r²SCAN+rVV10", "starting_structure": "a guess, made by putting other elements into another crystal's structure, and relaxing or resizing it with learned potentials"}, "ground_state": {"method": "r²SCAN+rVV10", "program": "dft", "energy_above_hull_meV_per_atom": 0, "magnetic_order": "none"}, "notes_on_the_results": {"notes": ["The free electrons' plasma energy is 3.76 eV (4.1 across c and 3.1 along c). The plasmon is given for light polarised across c, where the crystal conducts best. That polarisation's ε₁ first rises through zero at 0.55 eV, but with an ε₂ of 31 that is too damped to count as a plasmon. The lowest zero that is sharp, or has little loss, is the plasmon at 18.90 eV.", "Up to 8 eV, the mean ε₂ of the transitions between bands has local peaks of 34 at 0.8 eV and 33 at 1.4 eV. For light polarised across c, the ε₂ of the transitions between bands is already over 1 at 0.3 eV, the lowest energy that is looked at, so no onset is given. A clear window, in which it stays under 1 just above the plasmon, is looked for only where the plasmon lies under 5 eV.", "At 633 nm, by axis, ε is −3.9 + 26i across c and 6.5 + 21i along c. Depending on the polarisation, it reflects 61% across c and 50% along c, a contrast of 10 points by the unrounded values.", "The absorption of a small sphere of it in water has no strong, clear peak between 0.5 and 5 eV, but rises to 71 μm² per μm³ by 5 eV. The sphere's plasmon needs ε₁ near −3.5 and a small ε₂.", "From 1.55 eV to 2.64 eV, ε₁ is negative for one polarisation and positive for another, and that is the widest of several such stretches. But to count as hyperbolic it has to be larger in size than ε₂ in both, and no such range is 0.05 eV wide. Within that stretch it comes nearest at 2.26 eV, where ε is −5.0 + 22i across c and 5.2 + 23i along c."]}, "run_times": {"this_property": ["r²SCAN+rVV10 single point with independent-particle optics (9 atoms, 324 k-points, 151 bands, k·p interpolation between the k-points): 1.8 min on 4 vCPUs (AMD EPYC)."]}}